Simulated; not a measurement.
{"formula": "ZnRh2O4", "space_group": "Fd-3m", "property": "vacancy", "of": {"defect": "O vacancy", "charge": 0}, "method": {"name": "r²SCAN supercell, relaxed in a fixed cell", "program": "dft", "known_error": "In 25 pure metals the vacancy's energy was 0.3 eV from the measured one on average and up to 1.1 eV off, and O's in twelve oxides 0.8 eV and up to 1.9; no alloy or metallic compound was checked, and of magnetic compounds only two oxides, whose O vacancies were 0.3 and 0.9 eV too high."}, "notes": ["It is in a supercell of 84 atoms that repeats every 10.4 Å.", "In the compound the chemical potential of O is at most its element's, and wherever it is lower, the vacancy costs less by as much.", "Only the neutral defect was calculated, though in a crystal with a gap a charged one may cost less.", "The remaining notes are on the crystal's structure and ground state.", "The gap of an oxide of Zn, Cd, In or tetravalent Sn in r²SCAN is often half the real one."], "values": {"formation_energy_with_its_atom_put_in_its_element_eV": 3.27, "the_same_with_no_atom_moved_eV": 3.67, "element_as": "O₂ molecules", "change_of_net_moment_muB": 0.0}, "structure": {"origin_choice": 2, "cell": {"a": 8.521}, "sites": [["Zn", "8a", 0.125, 0.125, 0.125], ["Rh", "16d", 0.5, 0.5, 0.5], ["O", "32e", 0.2599, 0.2599, 0.2599]], "relaxed_in": "r²SCAN", "starting_structure": "a measured one from the Crystallography Open Database"}, "ground_state": {"method": "r²SCAN", "program": "dft", "energy_above_hull_meV_per_atom": 0, "magnetic_order": "none"}, "notes_on_the_results": {"notes": ["Relaxing moves the nearest atoms: 1 Zn by 0.28 Å inwards; 3 Rh by 0.10 Å inwards.", "The crystal's gap in r²SCAN is 1.38 eV, and the vacancy leaves no level deep in it, and no free electrons or holes. Its filled levels lie in the valence band or near it, so any electrons that it frees lie that low, which doesn't rule out a deep donor.", "A learned potential (PET-OMat) gave DFT its first guess, and found no other low minimum by pushing the atoms around this vacancy."]}, "run_times": {"this_property": ["The learned potential PET-OMat, relaxations of a supercell with a vacancy (83 atoms, 1 defect position): 48 s on 16 vCPUs (Intel Xeon).", "r²SCAN relaxation in a fixed cell, 2 runs (6 k-points): 31 s (83 atoms, 5 steps) and 33 s (84 atoms, 4 steps) on 16 vCPUs (AMD EPYC).", "r²SCAN single point, 4 runs (83 atoms): from 20 s (6 k-points) to 49 s (3×3×3 k-mesh) on 16 vCPUs (AMD EPYC), summing to 2.2 min.", "r²SCAN single point, 2 runs (14 atoms): 8 s (36 k-points) and 15 s (162 k-points) on 4 vCPUs (AMD EPYC).", "Together these used 67 vCPU-minutes.", "Its runs, timed or not, include those on the perfect crystal, but not any shared ones behind its element's energy."]}}